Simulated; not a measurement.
{"step": "CNH* → NH* + C*", "face": "hexagonal MoSi₂(10-11)", "about": "Part of a network of reactions for the thermal atomic layer deposition of MoSi2 on itself. The slab was cut from the crystal at rev-vdW-DF2's lattice (a = 4.612, c = 6.600 Å), and is 6.8 Å thick, with its lowest 45% of atoms held and Si outermost. In rev-vdW-DF2 it had the lowest surface energy, by only 0.7%, of 24 endings of 6 low-index faces that aren't polar, each in its smallest cell, at chemical potentials midway between those of the film's equilibria with its two neighbouring solids. In rev-vdW-DF2's tests of this slab with Cl, CO and an adatom, a finer k-mesh than the energies' moved an energy of adsorption by up to 0.02 eV (1.5%), a wider cell (where the site was the same) by 0.02 eV (1.3%), and more held layers by 0.03 eV (2.0%), where the percentages are of those energies' mean size. The solid MoSi2 of a cycle's reactions is the usual form, against which this one's static energy is +0.028 eV an atom in rev-vdW-DF2. The film is taken to be this form of the crystal, though it may grow in another, or be amorphous.", "method": "Plane-wave PAW DFT in our DFT code. rev-vdW-DF2 made the structures and vibrations, from starts that learned potentials proposed, and r²SCAN+rVV10, optB88-vdW and RPBE are single points on those structures. optB88-vdW is close kin to rev-vdW-DF2, so their agreement shows little, and RPBE has no dispersion, so it binds large fragments too weakly. A star marks what is adsorbed. Each fragment is alone in its cell on a clean face, where a film that grows is crowded and rough. Energies are electronic, with no zero-point energy unless they say so. The slab is Mo18Si42, with its lowest 27 atoms held, in a cell of 1.07 nm² by 22.5 Å, with a dipole correction. Its k-mesh is 2×2 shifted for structures and 3×3 for energies, which are extrapolated from a Gaussian smearing of 0.2 eV. Each energy had a search for lower electronic states. rev-vdW-DF2's also tested for a magnet, and the other methods have spin only where it found one. Wavenumbers are with the slab held still, so by the reduced mass the stretch of a bond to one of its atoms is too low, by up to about half where that atom is much the lighter. Reactants and products are each at their lowest found, and apart, from runs that aren't among those timed here. Atoms count as bonded within 1.22 times the sum of their covalent radii plus 0.1 Å, and hollows of different stacking aren't told apart.", "search": "The learned potential PET-MAD began 18 scans and 40 guesses with the bonds half made, and refined the lowest, which it also tried at 24 other places. Another learned potential climbed from 32 copies of the lowest tops. DFT tried 3 of the lowest paths, and a lower one may exist. Moves between sites and conformers are taken to be faster than the step. One calculator jumped between all these structures, which is the likely cause of any warning on its trajectory's energy.", "known_errors": ["Against 15 barriers of small molecules on Ru, Rh, Ir and NiAl, derived from measurements (three are those of functionals that match molecular beams, one of them RPBE), the mean absolute error was 0.41 eV (46% of the mean size) in rev-vdW-DF2, 0.50 (55%) in r²SCAN+rVV10, 0.35 (39%) in optB88-vdW and 0.16 (18%) in RPBE. On average rev-vdW-DF2 put the 7 from the gas 0.56 eV (77%) too low, the 5 splittings on the surface 0.29 eV (31%) too low and the 3 recombinations 0.28 eV (22%) too high. In rev-vdW-DF2, 29 differences between them of over 0.2 eV (0.87 on average) were 58% off, and 86% had the right sign. So rev-vdW-DF2 missed our pass mark (0.2 eV and 25%, with differences under 50% off and 85% right in sign). RPBE met it. Trends between faces are barely tested. No measured case had a halogen, a precursor or a large ligand, or was on Mo or a silicide.", "A random 162 steps were searched again on PET-MAD alone, about three times as hard and from another seed. In rev-vdW-DF2 its top was over 0.1 eV lower (about 14% of a typical barrier) in 24, and that much higher in 11. Only 10 of the lower ones were converged saddles that lead to the products, and those were at most 0.5 eV lower.", "As a test of the program alone, VASP made r²SCAN+rVV10 single points on the same structures for 1099 steps of smaller fragments without spin. Its barriers differed from our DFT code's by a mean 0.004 eV (0.6% of their mean size), and by at most 0.03."], "outcome": "The top is a saddle that was converged on DFT's forces, with a negative curvature along its mode. DFT relaxations from its two sides gave the structures before and after it. Those could stop at 0.05 eV/Å, so either may be a shelf and no true minimum.", "top_above_the_reactants_eV": {"rev-vdW-DF2": 1.43, "r²SCAN+rVV10": 1.54, "optB88-vdW": 1.37, "RPBE": 1.36, "range": "0.18 eV, 13% of their mean size (0.17 eV without RPBE)"}, "reaction_energy_eV": {"rev-vdW-DF2": -0.57, "r²SCAN+rVV10": -0.6, "optB88-vdW": -0.61, "RPBE": -0.61, "range": "0.04 eV, 7% of their mean size (0.04 eV without RPBE)", "signs": "agree"}, "rates": {"about": "By transition-state theory, at kT/h over the highest in free energy of the top and the two sides, with no tunnelling, diffusion or count of equivalent paths. Where two fragments meet, a constant is per site, and is to be multiplied by both coverages. The adsorbate's atoms vibrate harmonically on a rigid slab, with imaginary modes and those under 50 cm⁻¹ raised to that, which understates the entropy of what is loosely bound.", "°C": [200, 300, 400], "forward": {"rev-vdW-DF2_zero_point_change_to_the_top_eV": -0.09, "rev-vdW-DF2_prefactor_over_the_top_at_300_°C_per_s": "1.2e+13", "log10_rate_constant_per_s": {"rev-vdW-DF2": [-1.3, 1.3, 3.1], "r²SCAN+rVV10": [-2.4, 0.4, 2.3], "optB88-vdW": [-0.6, 1.9, 3.6], "RPBE": [-0.6, 1.9, 3.6], "range": [1.8, 1.5, 1.3], "range_without_RPBE": [1.8, 1.5, 1.3]}}, "backward": {"rev-vdW-DF2_zero_point_change_to_the_top_eV": -0.04, "rev-vdW-DF2_prefactor_over_the_top_at_300_°C_per_s": "8.8e+12", "log10_rate_constant_per_s": {"rev-vdW-DF2": [-7.9, -4.3, -1.7], "r²SCAN+rVV10": [-9.5, -5.5, -2.7], "optB88-vdW": [-7.7, -4.1, -1.5], "RPBE": [-7.7, -4.1, -1.5], "range": [1.8, 1.4, 1.2], "range_without_RPBE": [1.8, 1.4, 1.2]}}}, "in_rev-vdW-DF2": {"apart": {"CNH*": "C to 1 Mo and 2 Si; N to 1 Mo and 1 Si", "C*": "C to 2 Mo and 3 Si", "NH*": "N to 1 Mo and 2 Si"}, "along_the_path": {"before": {"eV_against_the_top_on_the_structures_mesh": -0.91, "parting_C1–N2_Å": 1.47, "bonded": "C to 1 Mo and 2 Si; N to 2 Si"}, "top": {"eV_against_the_top_on_the_structures_mesh": 0.0, "parting_C1–N2_Å": 2.16, "bonded": "C to 1 Mo and 2 Si; N to 2 Si"}, "after": {"eV_against_the_top_on_the_structures_mesh": -0.55, "parting_C1–N2_Å": 3.12, "bonded": "C to 2 Mo and 2 Si; N to 2 Si"}}, "at_the_top": {"bonds_to_the_slab_Å": {"C1–Si(s)": [1.81, 1.86], "C1–Mo(s)": [2.07], "N2–Si(s)": [1.8, 1.8]}, "own_bonds_Å": {"N2–H3": 1.02}, "bader_charge_e": -3.04, "bader_charges_e": {"C1": -1.73, "N2": -1.72, "H3": 0.41}, "work_function_eV": {"clean": 5.07, "with_it": 4.7}, "d_band_centre_of_the_bonded_atoms_when_clean_eV": -0.28, "largest_move_of_a_slab_atom_Å": 0.37, "wavenumbers_cm-1": "359i 345 466 494 515 593 737 907 3435", "structure_Å": "C1 0.00 0.00 -0.08; N2 -1.71 -0.92 0.86; H3 -1.52 -0.59 1.81; Mo(s) -0.44 1.16 -1.73; Si(s) 0.57 -1.38 -1.11; Si(s) 1.46 1.11 0.21; Si(s) -2.65 -0.21 -0.50; Si(s) -1.70 -2.60 0.20"}}, "run_times": ["a search for a fragment's poses with the learned potential PET-MAD (63 atoms): 188 s on 16 vCPUs (Intel Xeon).", "a search for a step's saddles with the learned potential PET-MAD (63 atoms): 619 s on 16 vCPUs (Intel Xeon).", "rev-vdW-DF2 search for a saddle and its ends in our DFT code, with the learned potential PET-MAD choosing the steps, 2 runs (63 atoms): 241 to 376 s each on 16 vCPUs (AMD EPYC).", "rev-vdW-DF2 relaxation of a slab in our DFT code (60 atoms): 35 s on 16 vCPUs (Intel Xeon).", "rev-vdW-DF2 single point on a slab in our DFT code, with a search for lower electronic states, 3 runs (60 to 63 atoms): 17 to 303 s each on 16 vCPUs (AMD EPYC, Intel Xeon).", "r²SCAN+rVV10 single point on a slab in our DFT code, with a search for lower electronic states, 2 runs (60 to 63 atoms): 61 to 63 s each on 16 vCPUs (AMD EPYC).", "optB88-vdW single point on a slab in our DFT code, with a search for lower electronic states, 2 runs (60 to 63 atoms): 81 to 101 s each on 16 vCPUs (Intel Xeon).", "RPBE single point on a slab in our DFT code, with a search for lower electronic states, 2 runs (60 to 63 atoms): 24 to 34 s each on 16 vCPUs (Intel Xeon).", "searches for saddles and their ends with a learned potential, and not DFT (63 atoms): 33 s on one shared H100.", "rev-vdW-DF2 force constants of an adsorbate by finite differences in our DFT code (63 atoms): 131 s on 16 vCPUs (AMD EPYC)."]}